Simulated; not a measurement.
{"material": "amorphous Ti₀.₇Ga₀.₃O₁.₈₅ on monolayer MoTe₂", "family": "amorphous insulators on monolayer channels", "design": {"channel": "MoTe2", "host": "Ti", "guest": "Ga", "share": 0.3, "nitrogen": 0}, "what": "one periodic stack of amorphous Ti₀.₇Ga₀.₃O₁.₈₅ and monolayer MoTe₂, with two interfaces", "formula": "Ga16Mo12Ti37H8O102Te24", "method": "A stack is periodic, with one perfect trigonal prismatic sheet of 12 formula units between the two faces of a film of the insulator. The film was melted and quenched alone by the learned potential PET-MAD, with every mass set to 25 u, and four hydrogens on each face, which extra anions balance (two H₂O in an oxide). Restraints kept it within 21 Å, the anions apart, and each hydrogen on an anion near its face. That potential, with D3's dispersion, laid the sheet on the film and set the stack's height. Then r²SCAN+rVV10 relaxed its atoms for up to about eight steps at Γ, and r²SCAN at one other k-point lined up the sheet and the film's middle by the potentials at their atoms. The insulator's edges are medians over 6 cells of the glass alone, which PET-MAD quenched and r²SCAN relaxed. They are from PBE0 with 1/ε∞ of exact exchange, in one snapshot of PET-MAD's zero-point and 300 K vibrations. The sheet is cut from the 2H crystal, as r²SCAN+rVV10 relaxes that. Its edges are the free sheet's in HSE06, each moved as spin–orbit coupling moves r²SCAN's. The code is our DFT code, but for the crystal, the spin–orbit shifts and the glass's ε∞, which are VASP's.", "check_against_measurements": {"summary": "This method failed its check, against 20 barriers for holes by photoemission on MoS₂ and WS₂ of one or more layers. A change of insulator was 1.31 eV off (root mean square), where 0.5 was allowed and predicting no change gives 1.28. The values were 1.0 eV off, and the worst, one each of TiO₂ and ZnO, 2.5 eV. Three changes of channel on silica were 0.95 eV off, against 0.57. Six conduction edges by internal photoemission were from 0.4 eV too low to 1.4 eV too high. These figures are from before hydrogen was tethered to the anions in the melt. The channel's gap, which the barrier for electrons subtracts, is unchecked, as are the density, the permittivity and the bonds.", "properties": {}}, "caveats": ["The barriers rest on the dipoles of the film's faces, which the potential and the assumed amount of hydrogen set, and the standard errors leave that out. The potential feels no long-range field, and nothing keeps a film unpolarised. So a stack's barriers are for the film's middle, between faces whose own can differ by 2 eV. An insulator that is grown on a sheet may meet it quite differently, and its screening of the sheet's gap isn't included.", "A stack has a gap if r²SCAN gives it over 0.3 eV at its one k-point. The others are averaged in, and the mean is unsound if they are the majority.", "By our own rule, a cell is partly crystallised if its cations' strongest Bragg peak is over half a perfect crystal's. Glassy ones have 0.15 to 0.4 of it, and some lie between.", "The hybrid's gaps of these glasses can miss those of real films by about 2 eV either way. Silica's is 9.9 eV against a measured 8.9 (Afanas'ev and Stesmans, 2000).", "The quick quench leaves defects in some films, such as molecules of water, or silicon with under four anions."], "this_stack": {"electron_barrier_ev": 0.069, "hole_barrier_ev": 3.576, "r2scan_gap_at_one_k_point_ev": 0.6}, "mean_of_all_stacks": {"electron_barrier_ev": 0.142, "hole_barrier_ev": 3.504, "percent_with_a_gap": 100.0}, "partly_crystallised": false, "strongest_bragg_peak_of_the_cations": 0.199, "closest_pair_across_without_hydrogen": {"atoms": "Te–O", "angstrom": 2.93}, "hydrogens_on_no_anion": 0, "oxygens_with_two_or_more_hydrogens": 0, "quench_ps": 15.0, "structure_from_learned_potential": {"lattice_angstrom": [[12.271, 0.0, 0.0], [-6.135, 10.627, 0.0], [0.0, 0.0, 24.607]], "sites_fractional": [["Mo", 0.1849, 0.6987, 0.0764], ["Te", 0.854, 0.3672, 0.0045], ["Te", 0.8516, 0.3661, 0.1495], ["Mo", 0.3506, 0.0319, 0.075], ["Te", 0.0186, 0.6978, 0.0023], ["Te", 0.0177, 0.6984, 0.1484], ["Mo", 0.1849, 0.2003, 0.0746], ["Te", 0.851, 0.8667, 0.0029], ["Te", 0.8531, 0.8642, 0.1495], ["Mo", 0.3515, 0.5324, 0.0766], ["Te", 0.0169, 0.1988, 0.0028], ["Te", 0.0211, 0.2002, 0.1499], ["Mo", 0.5185, 0.8663, 0.0769], ["Te", 0.1848, 0.5317, 0.0036], ["Te", 0.1857, 0.5332, 0.1502], ["Mo", 0.5186, 0.3657, 0.0756], ["Te", 0.1843, 0.032, 0.0014], ["Te", 0.1822, 0.0321, 0.1458], ["Mo", 0.6853, 0.6994, 0.0763], ["Te", 0.3527, 0.367, 0.0025], ["Te", 0.3509, 0.3641, 0.1491], ["Mo", 0.8544, 0.0328, 0.0777], ["Te", 0.5179, 0.6995, 0.0036], ["Te", 0.518, 0.6992, 0.1494], ["Mo", 0.6863, 0.1994, 0.0763], ["Te", 0.3524, 0.8659, 0.0037], ["Te", 0.3504, 0.8665, 0.1495], ["Mo", 0.8518, 0.5326, 0.076], ["Te", 0.5196, 0.199, 0.0026], ["Te", 0.5168, 0.1969, 0.1474], ["Mo", 0.017, 0.8641, 0.0747], ["Te", 0.6857, 0.5329, 0.0026], ["Te", 0.6848, 0.5321, 0.1489], ["Mo", 0.0194, 0.3662, 0.0772], ["Te", 0.6893, 0.0324, 0.0051], ["Te", 0.6855, 0.0328, 0.15], ["Ti", 0.7006, 0.1369, 0.8656], ["Ti", 0.7697, 0.1332, 0.6416], ["Ti", 0.4704, 0.5805, 0.4403], ["O", 0.9755, 0.0127, 0.6512], ["O", 0.7933, 0.7665, 0.6657], ["O", 0.6382, 0.6764, 0.5691], ["O", 0.4997, 0.2582, 0.374], ["Ti", 0.3895, 0.335, 0.3827], ["O", 0.175, 0.6583, 0.3528], ["O", 0.7107, 0.8924, 0.7393], ["O", 0.2406, 0.6244, 0.5758], ["O", 0.4188, 0.598, 0.5164], ["O", 0.1265, 0.5666, 0.8178], ["O", 0.5332, 0.9378, 0.7055], ["O", 0.9952, 0.6229, 0.4298], ["Ti", 0.5505, 0.8272, 0.6535], ["O", 0.7999, 0.3636, 0.6732], ["Ga", 0.1931, 0.005, 0.2852], ["Ti", 0.0075, 0.9579, 0.5845], ["Ga", 0.9714, 0.8682, 0.3745], ["O", 0.3713, 0.0598, 0.4765], ["Ti", 0.3708, 0.2062, 0.4968], ["O", 0.9412, 0.4269, 0.2836], ["Ti", 0.9824, 0.3468, 0.5721], ["Ga", 0.3183, 0.4696, 0.7185], ["Ti", 0.4286, 0.936, 0.4693], ["O", 0.915, 0.6137, 0.637], ["O", 0.1892, 0.93, 0.7236], ["O", 0.9656, 0.0928, 0.7431], ["O", 0.4407, 0.3533, 0.3043], ["O", 0.6981, 0.2587, 0.4804], ["O", 0.7916, 0.5516, 0.5434], ["O", 0.769, 0.145, 0.719], ["Ga", 0.3336, 0.6712, 0.337], ["Ti", 0.3409, 0.2706, 0.6076], ["O", 0.8166, 0.7336, 0.39], ["O", 0.9429, 0.4417, 0.5182], ["O", 0.275, 0.7862, 0.757], ["Ti", 0.0606, 0.198, 0.6843], ["O", 0.7407, 0.9683, 0.5026], ["Ti", 0.3202, 0.6829, 0.5133], ["Ti", 0.6131, 0.7999, 0.5147], ["O", 0.178, 0.7601, 0.6479], ["O", 0.8955, 0.801, 0.5699], ["Ti", 0.7452, 0.2743, 0.7457], ["O", 0.0715, 0.0184, 0.3266], ["O", 0.4559, 0.8371, 0.3257], ["O", 0.1545, 0.9571, 0.585], ["O", 0.3385, 0.5846, 0.7709], ["Ti", 0.6406, 0.3543, 0.6512], ["Ga", 0.0006, 0.6104, 0.8176], ["O", 0.2628, 0.2484, 0.5347], ["O", 0.2023, 0.5889, 0.466], ["O", 0.3762, 0.966, 0.6199], ["O", 0.3726, 0.7563, 0.6679], ["O", 0.4103, 0.6394, 0.3936], ["Ti", 0.4579, 0.1921, 0.2967], ["Ti", 0.8744, 0.2358, 0.378], ["O", 0.1041, 0.5294, 0.7071], ["O", 0.6415, 0.1439, 0.798], ["O", 0.33, 0.1404, 0.25], ["O", 0.4371, 0.4355, 0.596], ["O", 0.5082, 0.7847, 0.5803], ["Ti", 0.5515, 0.9975, 0.343], ["O", 0.2062, 0.2274, 0.6504], ["O", 0.5377, 0.6773, 0.6632], ["Ti", 0.4499, 0.2899, 0.7358], ["O", 0.4979, 0.8712, 0.8096], ["O", 0.5593, 0.037, 0.9029], ["O", 0.5288, 0.09, 0.293], ["O", 0.8818, 0.5297, 0.8691], ["Ti", 0.4624, 0.5949, 0.5984], ["Ti", 0.8529, 0.9044, 0.7066], ["O", 0.0407, 0.7805, 0.3383], ["O", 0.7299, 0.0582, 0.3412], ["O", 0.2994, 0.8705, 0.4152], ["O", 0.0165, 0.4893, 0.6143], ["O", 0.554, 0.0429, 0.5304], ["Ti", 0.5074, 0.1082, 0.5876], ["Ti", 0.2706, 0.0146, 0.4127], ["Ga", 0.9475, 0.8538, 0.8382], ["O", 0.2393, 0.5264, 0.2975], ["O", 0.6336, 0.325, 0.2645], ["O", 0.3133, 0.0455, 0.3408], ["O", 0.9945, 0.0469, 0.5272], ["O", 0.3203, 0.1882, 0.7768], ["O", 0.4341, 0.4238, 0.7311], ["O", 0.0273, 0.2812, 0.8261], ["O", 0.6305, 0.714, 0.4613], ["Ti", 0.6354, 0.2734, 0.4149], ["O", 0.421, 0.0499, 0.7301], ["O", 0.32, 0.9897, 0.8479], ["O", 0.3357, 0.4057, 0.4429], ["O", 0.6312, 0.3046, 0.5794], ["Ga", 0.086, 0.4925, 0.3225], ["O", 0.9004, 0.3918, 0.7674], ["Ti", 0.3056, 0.6943, 0.8012], ["O", 0.1466, 0.3433, 0.7299], ["O", 0.9281, 0.9853, 0.4076], ["Ti", 0.9501, 0.5178, 0.686], ["O", 0.9248, 0.8511, 0.7594], ["Ga", 0.6847, 0.3962, 0.5139], ["O", 0.3244, 0.7572, 0.8788], ["O", 0.4552, 0.2605, 0.6603], ["O", 0.5503, 0.061, 0.4123], ["Ti", 0.9495, 0.5775, 0.5665], ["O", 0.4852, 0.822, 0.475], ["O", 0.7252, 0.4478, 0.4312], ["Ga", 0.0327, 0.5053, 0.4539], ["O", 0.1062, 0.3541, 0.5351], ["Ga", 0.7909, 0.4034, 0.3035], ["O", 0.5226, 0.3317, 0.482], ["O", 0.8204, 0.7284, 0.8763], ["O", 0.1082, 0.9062, 0.4251], ["O", 0.2342, 0.2837, 0.3488], ["Ti", 0.632, 0.977, 0.7642], ["O", 0.3926, 0.1661, 0.5685], ["O", 0.7851, 0.2941, 0.8877], ["Ga", 0.2984, 0.0301, 0.7808], ["O", 0.9618, 0.6283, 0.7436], ["O", 0.9647, 0.2425, 0.6422], ["O", 0.0719, 0.2053, 0.4414], ["O", 0.9744, 0.1986, 0.337], ["O", 0.074, 0.7187, 0.5435], ["O", 0.2843, 0.1769, 0.4269], ["Ti", 0.7628, 0.6636, 0.6056], ["O", 0.5412, 0.5056, 0.3924], ["Ti", 0.223, 0.6194, 0.6494], ["Ti", 0.0841, 0.1585, 0.3678], ["Ga", 0.4259, 0.9337, 0.8601], ["O", 0.6222, 0.3256, 0.7362], ["Ti", 0.3437, 0.9018, 0.6959], ["O", 0.9975, 0.0166, 0.8535], ["O", 0.0044, 0.4016, 0.3926], ["Ga", 0.7209, 0.1234, 0.5044], ["Ga", 0.0447, 0.8013, 0.7462], ["O", 0.6701, 0.5065, 0.6443], ["Ga", 0.0672, 0.4127, 0.7761], ["O", 0.8205, 0.2018, 0.5653], ["Ti", 0.7211, 0.5698, 0.3854], ["O", 0.7491, 0.2829, 0.3614], ["Ga", 0.1969, 0.3174, 0.4875], ["Ti", 0.1169, 0.7472, 0.3924], ["O", 0.3135, 0.8402, 0.524], ["O", 0.3037, 0.5194, 0.6488], ["Ti", 0.9503, 0.1162, 0.8171], ["O", 0.1411, 0.8689, 0.243], ["O", 0.8416, 0.1643, 0.4454], ["O", 0.6215, 0.1413, 0.6406], ["O", 0.7799, 0.0543, 0.8344], ["O", 0.7189, 0.9732, 0.6339], ["Ti", 0.2097, 0.8447, 0.5835], ["O", 0.7638, 0.5302, 0.3231], ["Ti", 0.9145, 0.0556, 0.4681], ["O", 0.0516, 0.7848, 0.8245], ["H", 0.0882, 0.8006, 0.2678], ["H", 0.7672, 0.0081, 0.3314], ["H", 0.6245, 0.3987, 0.2607], ["H", 0.3743, 0.3496, 0.282], ["H", 0.75, 0.7413, 0.8814], ["H", 0.8407, 0.5786, 0.8764], ["H", 0.8221, 0.3871, 0.8811], ["H", 0.2471, 0.7347, 0.8976]]}, "structure_after_r2scan": {"lattice_angstrom": [[12.271, 0.0, 0.0], [-6.135, 10.627, 0.0], [0.0, 0.0, 24.607]], "sites_fractional": [["Mo", 0.1853, 0.7276, 0.075], ["Te", 0.8564, 0.3965, 0.0023], ["Te", 0.8523, 0.3945, 0.1477], ["Mo", 0.3531, 0.0607, 0.0731], ["Te", 0.0195, 0.7258, 0.0002], ["Te", 0.0165, 0.7238, 0.1472], ["Mo", 0.1861, 0.2296, 0.074], ["Te", 0.8527, 0.8946, 0.0021], ["Te", 0.8543, 0.8922, 0.1486], ["Mo", 0.3551, 0.5619, 0.075], ["Te", 0.0198, 0.2283, 0.0014], ["Te", 0.023, 0.2294, 0.1496], ["Mo", 0.5209, 0.894, 0.0744], ["Te", 0.1866, 0.5605, 0.0027], ["Te", 0.1875, 0.562, 0.1484], ["Mo", 0.5181, 0.3925, 0.0736], ["Te", 0.1848, 0.0606, 0.0007], ["Te", 0.1836, 0.0596, 0.1448], ["Mo", 0.6853, 0.7282, 0.075], ["Te", 0.3529, 0.3952, 0.0008], ["Te", 0.3537, 0.3938, 0.1477], ["Mo", 0.8589, 0.0622, 0.0765], ["Te", 0.5204, 0.728, 0.0012], ["Te", 0.5198, 0.7287, 0.1485], ["Mo", 0.6881, 0.2287, 0.0738], ["Te", 0.3527, 0.8931, 0.002], ["Te", 0.3537, 0.8955, 0.1474], ["Mo", 0.8528, 0.5607, 0.0739], ["Te", 0.521, 0.2276, 0.9999], ["Te", 0.519, 0.2255, 0.1452], ["Mo", 0.0176, 0.8903, 0.0738], ["Te", 0.6853, 0.561, 0.0015], ["Te", 0.6847, 0.5589, 0.147], ["Mo", 0.0202, 0.3934, 0.0758], ["Te", 0.6946, 0.0621, 0.0036], ["Te", 0.6881, 0.0619, 0.1477], ["Ti", 0.6971, 0.1243, 0.8673], ["Ti", 0.767, 0.1298, 0.64], ["Ti", 0.4728, 0.5765, 0.4429], ["O", 0.9707, 0.003, 0.6502], ["O", 0.7968, 0.7585, 0.6647], ["O", 0.6379, 0.6658, 0.571], ["O", 0.5027, 0.2541, 0.3766], ["Ti", 0.3929, 0.3321, 0.384], ["O", 0.181, 0.6551, 0.3531], ["O", 0.701, 0.8813, 0.73], ["O", 0.2419, 0.6297, 0.578], ["O", 0.4192, 0.5949, 0.5188], ["O", 0.1022, 0.5512, 0.8192], ["O", 0.5323, 0.9365, 0.706], ["O", 0.9977, 0.6183, 0.4296], ["Ti", 0.5564, 0.8232, 0.6593], ["O", 0.7975, 0.3595, 0.6716], ["Ga", 0.1964, 0.0067, 0.2834], ["Ti", 0.0048, 0.9481, 0.5841], ["Ga", 0.9728, 0.8614, 0.3759], ["O", 0.3834, 0.0636, 0.4729], ["Ti", 0.3695, 0.2026, 0.4971], ["O", 0.9476, 0.4159, 0.2869], ["Ti", 0.9824, 0.3417, 0.5721], ["Ga", 0.3097, 0.4568, 0.7193], ["Ti", 0.4296, 0.9328, 0.4694], ["O", 0.9129, 0.6082, 0.6346], ["O", 0.1877, 0.9195, 0.7256], ["O", 0.9581, 0.0818, 0.7417], ["O", 0.4486, 0.3525, 0.3061], ["O", 0.6922, 0.2511, 0.4806], ["O", 0.7901, 0.5428, 0.5423], ["O", 0.7699, 0.143, 0.7175], ["Ga", 0.3403, 0.6687, 0.3386], ["Ti", 0.3369, 0.2612, 0.6075], ["O", 0.8197, 0.725, 0.3936], ["O", 0.9446, 0.4352, 0.5171], ["O", 0.282, 0.7802, 0.7607], ["Ti", 0.0542, 0.1863, 0.6827], ["O", 0.7417, 0.9657, 0.5033], ["Ti", 0.3228, 0.6806, 0.5153], ["Ti", 0.6138, 0.7974, 0.5176], ["O", 0.177, 0.7527, 0.6511], ["O", 0.8945, 0.7929, 0.5671], ["Ti", 0.7405, 0.2681, 0.7455], ["O", 0.0745, 0.0132, 0.3282], ["O", 0.4644, 0.8325, 0.3262], ["O", 0.1514, 0.9452, 0.5869], ["O", 0.315, 0.5602, 0.7746], ["Ti", 0.6369, 0.3461, 0.6499], ["Ga", 0.9729, 0.5912, 0.8165], ["O", 0.256, 0.2368, 0.535], ["O", 0.2057, 0.5879, 0.4677], ["O", 0.3747, 0.9566, 0.6219], ["O", 0.3756, 0.7493, 0.671], ["O", 0.4148, 0.6408, 0.3979], ["Ti", 0.4629, 0.192, 0.2966], ["Ti", 0.8835, 0.2325, 0.3773], ["O", 0.1007, 0.5228, 0.7083], ["O", 0.6473, 0.1451, 0.7984], ["O", 0.3362, 0.1424, 0.2507], ["O", 0.4305, 0.4259, 0.5974], ["O", 0.5115, 0.7769, 0.5846], ["Ti", 0.5613, 0.9929, 0.3425], ["O", 0.2016, 0.2161, 0.6507], ["O", 0.5381, 0.6681, 0.6667], ["Ti", 0.445, 0.2799, 0.7349], ["O", 0.5209, 0.8915, 0.8124], ["O", 0.5517, 0.0377, 0.9026], ["O", 0.5317, 0.0869, 0.2969], ["O", 0.8407, 0.5042, 0.8605], ["Ti", 0.4692, 0.5916, 0.6014], ["Ti", 0.8509, 0.8952, 0.7065], ["O", 0.0395, 0.7725, 0.3386], ["O", 0.7399, 0.0577, 0.3394], ["O", 0.3052, 0.8692, 0.414], ["O", 0.0142, 0.4822, 0.6143], ["O", 0.5539, 0.0385, 0.5315], ["Ti", 0.5029, 0.1003, 0.5883], ["Ti", 0.2737, 0.0117, 0.4115], ["Ga", 0.9423, 0.845, 0.84], ["O", 0.2492, 0.5201, 0.3018], ["O", 0.6403, 0.3199, 0.2655], ["O", 0.3152, 0.047, 0.3406], ["O", 0.9934, 0.0404, 0.5278], ["O", 0.3167, 0.1797, 0.7768], ["O", 0.4282, 0.4135, 0.7291], ["O", 0.026, 0.275, 0.8247], ["O", 0.6315, 0.7101, 0.465], ["Ti", 0.6384, 0.2589, 0.4122], ["O", 0.4201, 0.0455, 0.7317], ["O", 0.31, 0.9712, 0.8478], ["O", 0.3351, 0.4017, 0.4436], ["O", 0.6249, 0.2972, 0.5781], ["Ga", 0.0947, 0.4877, 0.3234], ["O", 0.8961, 0.3878, 0.7659], ["Ti", 0.2725, 0.6644, 0.8044], ["O", 0.1376, 0.3305, 0.728], ["O", 0.9313, 0.9791, 0.409], ["Ti", 0.947, 0.5117, 0.6847], ["O", 0.9215, 0.8447, 0.76], ["Ga", 0.6782, 0.3896, 0.5121], ["O", 0.3321, 0.7439, 0.8758], ["O", 0.4509, 0.2494, 0.6593], ["O", 0.5612, 0.0562, 0.4124], ["Ti", 0.9478, 0.5691, 0.5648], ["O", 0.4879, 0.8198, 0.4785], ["O", 0.7203, 0.4362, 0.4322], ["Ga", 0.0365, 0.5019, 0.4538], ["O", 0.1096, 0.3521, 0.5362], ["Ga", 0.798, 0.3993, 0.302], ["O", 0.514, 0.3393, 0.4869], ["O", 0.8117, 0.7207, 0.8757], ["O", 0.1117, 0.9003, 0.4254], ["O", 0.2399, 0.2801, 0.3492], ["Ti", 0.6393, 0.98, 0.7642], ["O", 0.3856, 0.1532, 0.5676], ["O", 0.786, 0.2808, 0.8893], ["Ga", 0.2953, 0.0221, 0.7822], ["O", 0.9537, 0.6206, 0.7411], ["O", 0.9621, 0.2349, 0.6406], ["O", 0.0719, 0.201, 0.4418], ["O", 0.9833, 0.1949, 0.3369], ["O", 0.0745, 0.7111, 0.544], ["O", 0.2826, 0.1719, 0.4273], ["Ti", 0.7659, 0.6542, 0.6057], ["O", 0.5424, 0.5018, 0.3941], ["Ti", 0.225, 0.6152, 0.6517], ["Ti", 0.0907, 0.1536, 0.3689], ["Ga", 0.4216, 0.9229, 0.8611], ["O", 0.6175, 0.3185, 0.7347], ["Ti", 0.346, 0.8956, 0.6985], ["O", 0.9988, 0.0107, 0.8517], ["O", 0.0121, 0.3972, 0.394], ["Ga", 0.72, 0.1182, 0.5038], ["Ga", 0.0409, 0.7931, 0.7475], ["O", 0.6663, 0.4988, 0.6436], ["Ga", 0.0588, 0.4012, 0.7745], ["O", 0.8188, 0.1994, 0.5644], ["Ti", 0.7228, 0.5612, 0.3866], ["O", 0.7564, 0.2786, 0.3611], ["Ga", 0.1968, 0.313, 0.488], ["Ti", 0.1193, 0.7426, 0.3917], ["O", 0.3142, 0.8396, 0.5236], ["O", 0.3009, 0.5134, 0.6503], ["Ti", 0.9507, 0.1095, 0.8162], ["O", 0.1504, 0.8697, 0.2436], ["O", 0.8427, 0.1608, 0.4452], ["O", 0.6191, 0.1395, 0.641], ["O", 0.7806, 0.0465, 0.8308], ["O", 0.7151, 0.9711, 0.6302], ["Ti", 0.2092, 0.8346, 0.5856], ["O", 0.771, 0.5241, 0.3255], ["Ti", 0.9152, 0.0508, 0.4683], ["O", 0.0387, 0.7678, 0.8247], ["H", 0.0934, 0.7997, 0.2667], ["H", 0.7793, 0.0185, 0.3199], ["H", 0.6333, 0.392, 0.2542], ["H", 0.387, 0.3546, 0.2821], ["H", 0.7581, 0.7448, 0.8945], ["H", 0.8102, 0.5588, 0.8741], ["H", 0.8058, 0.369, 0.881], ["H", 0.2776, 0.7113, 0.9073]]}, "definitions": "The barrier for holes is the channel's valence edge less the insulator's, and that for electrons is the insulator's conduction edge less the channel's. By our own rule, the glass's valence edge passes over one filled level for every 20 anions, which in oxides usually puts it 0.2 to 0.7 eV under the highest, and with nitrogen can put it further. Its conduction edge passes over up to as many empty levels that are spread over fewer than ten atoms.", "run_times": ["r²SCAN and HSE06 on the channel in our DFT code, 2 runs (3 to 12 atoms): 17 to 235 s each on 16 vCPUs (AMD EPYC, Intel Xeon).", "melt, quench and vibrations of the glass with PET-MAD, 6 runs (114 atoms): 1,503 to 3,183 s each on 4 vCPUs (AMD EPYC, Intel Xeon).", "r²SCAN relaxation of the glass in our DFT code, 6 runs (114 atoms): 190 to 636 s each on 16 vCPUs (AMD EPYC).", "levels of the glass in our DFT code, once with HSE06 and twice with dielectric-dependent PBE0, 6 runs (114 atoms): 344 to 808 s each on 16 vCPUs (AMD EPYC).", "melt and quench of the film with PET-MAD, 16 runs (163 atoms): 2,691 to 2,985 s each on 4 vCPUs (AMD EPYC).", "relaxation of the sheet on the film with PET-MAD and D3, 16 runs (199 atoms): 531 to 1,310 s each on 4 vCPUs (AMD EPYC, Intel Xeon).", "r²SCAN+rVV10 relaxation of the stack in our DFT code, 16 runs (199 atoms): 141 to 781 s each on 16 vCPUs (AMD EPYC, Intel Xeon)."]}